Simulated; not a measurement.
{"formula": "C6H8CaN2O8S2", "space_group": "P-1", "property": "spin–orbit splittings at the band edges", "method": {"name": "r²SCAN with spin–orbit coupling", "program": "dft", "known_error": "In our tests on 11 semiconductors with no atom heavier than tellurium, r²SCAN's split-off energies were typically 5% under the measured ones (in Carrier and Wei, arXiv:cond-mat/0403409), while its gaps are usually too narrow, and its spin splittings have had only one test against measurement (Sakano et al., arXiv:1205.3005)."}, "notes": ["The bands, and so the gap, were made self-consistent with spin–orbit coupling, with no atom moved.", "The crystal has an inversion, which with time reversal keeps every level twofold, so no band's spins are split.", "Coordinates of k are in the reciprocal axes of the conventional cell.", "The remaining notes are on the crystal's structure and ground state.", "The gap in r²SCAN+rVV10 is typically 20 to 30% too narrow, by our tests."], "structure": {"cell": {"a": 6.984, "b": 7.857, "c": 11.373, "alpha": 93.37, "beta": 100.05, "gamma": 110.93}, "sites": [["Ca", "2i", 0.0666, 0.2164, 0.422], ["C", "2i", 0.0059, 0.5396, 0.9464], ["C", "2i", 0.1647, 0.2247, 0.7172], ["C", "2i", 0.2181, 0.7314, 0.1299], ["C", "2i", 0.3001, 0.3335, 0.8333], ["C", "2i", 0.3645, 0.8868, 0.2219], ["C", "2i", 0.4752, 0.4359, 0.0404], ["O", "2i", 0.0766, 0.0553, 0.7184], ["O", "2i", 0.1527, 0.3143, 0.6299], ["O", "2i", 0.2184, 0.7022, 0.664], ["O", "2i", 0.2376, 0.0062, 0.5031], ["O", "2i", 0.2403, 0.5394, 0.4413], ["O", "2i", 0.2792, 0.2686, 0.2814], ["O", "2i", 0.3944, 0.8544, 0.3298], ["O", "2i", 0.4449, 0.0384, 0.1846], ["N", "2i", 0.1129, 0.5679, 0.1562], ["N", "2i", 0.4261, 0.5065, 0.8434], ["H", "2i", 0.2021, 0.5794, 0.6837], ["H", "2i", 0.2644, 0.6148, 0.5174], ["H", "2i", 0.2657, 0.6236, 0.3811], ["H", "2i", 0.2777, 0.9507, 0.4369], ["H", "2i", 0.3145, 0.1746, 0.2408], ["H", "2i", 0.3427, 0.7908, 0.7208], ["H", "2i", 0.3652, 0.054, 0.5676], ["H", "2i", 0.3865, 0.3825, 0.2709], ["S", "2i", 0.1779, 0.7642, 0.9784], ["S", "2i", 0.296, 0.2298, 0.9639]], "relaxed_in": "r²SCAN+rVV10", "starting_structure": "a calculated one from the Materials Cloud three-dimensional crystals database, as copied in the data set Massive Atomic Diversity"}, "values": {"r²SCAN_gap_without_the_coupling_eV": 2.85, "r²SCAN_gap_with_the_coupling_eV": 2.85, "valence_top_at": "near k = (0.17, 0.17, −0.42)", "conduction_bottom_at": "zone-boundary point k = (0, 0, 0.5)", "valence_spin_splitting_meV": 0, "valence_spin_splitting_coefficient_α_eV_Å": 0, "conduction_spin_splitting_meV": 0, "conduction_spin_splitting_coefficient_α_eV_Å": 0}, "ground_state": {"method": "r²SCAN+rVV10", "program": "dft", "energy_above_hull_meV_per_atom": 143, "magnetic_order": "none"}, "notes_on_the_results": {"notes": ["Without the coupling, neither edge is a threefold level that lies clear of the other bands, so no split-off energy is given."]}, "run_times": {"this_property": ["r²SCAN single point, 2 runs (54 atoms): 10 s (18 k-points) and 21 s (80 k-points) on 16 vCPUs (AMD EPYC).", "r²SCAN single point with band energies, 2 runs (54 atoms, 18 k-points): 17 s (bands at 38 k-points) and 30 s (bands at 104 k-points) on 16 vCPUs (AMD EPYC).", "r²SCAN+SOC single point with band energies (54 atoms, 18 k-points, with a search for the band edges over many further k-points): 23 s on 16 vCPUs (AMD EPYC).", "Together these used 27 vCPU-minutes."]}}